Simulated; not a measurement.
{"material": "Co(0001) on ZrO₂(100) (polar orthorhombic hafnia structure)", "family": "metal films on oxides and halides", "design": {"metal": "Co(0001)", "substrate": "o-ZrO2(100)"}, "interface": "Co(0001) on ZrO₂(100) (polar orthorhombic hafnia structure)", "metal_structure": "hcp", "model": "A clean film on a clean face, at 0 K. It is strained to a common cell with at least six of its atoms to a layer, and never to a smaller one or a multiple of that, even where the two lattices match, so it usually meets the face at many different sites. The work of adhesion is the work to part them, or twice the metal's surface energy if that is less. The contact angle follows from it by the Young–Dupré equation.", "method": "r²SCAN+rVV10 with PAW at 450 eV, in the DFT code. The learned potential PET-MAD searched for the face's reconstruction and the film's placing, and DFT relaxed the lowest that it found, with the ceramic's lower half held and the film's outer layers rigid. There is no dipole correction. Each material's crystal and surface energy, and an insulator's band edges, were calculated once beforehand, and aren't among this design's timed runs.", "check_against_measurements": {"summary": "The work of adhesion was compared with published wetting, mostly read at second hand (Harding 1970, Ogino 1973, Li 1992, Gladkikh 2015, and others). Nearly all is of liquid drops, whose works were divided by 0.78, the median ratio of the liquids' measured tensions to the calculated surface energies. On 46 pairs, changes were 0.73 J/m² off, against 0.84 for predicting none, but changes of substrate alone were no better than predicting none, and Fe, Co and Ni on silica came out about 1 J/m² too low. So the least change is supported only for a change of metal. A single contact angle, fitted to all pairs, does better, at 0.60. Pairs that reacted in the laboratory were left out, though some are allowed here, such as Ti on MgO. The angle was not scored, and the height and the barrier are unchecked. Three pairs that were found later, on Y₂O₃ and BaTiO₃, were missed by 0.4 to 0.6 J/m², and leave those figures nearly as they are. Only 16 of the listed crystals were compared, so the rest are unchecked, as are films of Sb, Bi and compounds.", "properties": {"work of adhesion": {"bar": "missed, with an error in a change of 0.73 J/m² where at most 0.45 was allowed, and 73% of signs right where 80% were needed", "least_change_taken_as_resolved": "0.8 J/m²"}}, "failed": {"a work of adhesion's change between two substrates": "an error in a change of 0.68 J/m², against a bar of 0.45 and 0.60 for predicting no change"}}, "warnings": ["The pair was screened for reactions by a potential with no spin, which can miss this metal's."], "work_of_adhesion_J_per_m2": 1.45, "work_to_part_J_per_m2": 1.45, "work_to_part_before_sides_relax_J_per_m2": 2.14, "work_to_part_by_PET_MAD_J_per_m2": 1.67, "given_back_as_sides_relax_J_per_m2": {"film": 0.12, "ceramic": 0.56}, "contact_angle_degrees": 115, "metal_surface_energy_J_per_m2": 2.55, "ceramic_surface_energy_mean_of_both_faces_J_per_m2": 1.82, "first_layer_above_highest_ceramic_atom_angstrom": 1.51, "first_layer_to_nearest_ceramic_atom": {"Co–O": {"least_angstrom": 1.95, "mean_angstrom": 2.23, "film_atoms": 15, "film_atoms_near_the_least": 13, "near_means_within_angstrom": 0.35}, "Co–Zr": {"least_angstrom": 2.71, "mean_angstrom": 3.01, "film_atoms": 15, "film_atoms_near_the_least": 9, "near_means_within_angstrom": 0.35}}, "in_the_top_angstrom_of_a_cell_of_the_bare_face": "2 O and 1 Zr", "area_angstrom2": 77.2, "film_principal_strains": [0.0085, -0.0298], "angle_as_laid_between_film_shortest_in_plane_bond_and_face_shortest_repeat_degrees": 15.9, "k_mesh": [4, 3, 1], "electron_barrier_with_HSE06_edges_eV": 1.56, "ceramic_HSE06_gap_on_its_mesh_eV": 5.52, "barrier_range_over_the_middle_atoms_eV": 0.31, "barrier_definition": "The bulk's HSE06 conduction edge, lined up on the electrostatic potential at the slab's middle atoms, less the slab's r²SCAN+rVV10 Fermi level. The range is the span of those atoms' line-ups. That span is between single sites of a thin, relaxed slab, and isn't the mean's error. In 173 test designs the innermost atoms alone moved the mean by at most about 0.25 eV.", "bulk_HSE06_and_r2SCAN_edges_seconds_on_16_CPUs": 137, "crystals": ["ZrO₂ is indexed in Pca21, with a = 5.271 Å, b = 5.061 Å, c = 5.084 Å, as DFT relaxed it. It started from the Materials Project's entry mp-556605, which PET-MAD relaxed first."], "structure_relaxed_by_PET_MAD": {"cell_angstrom": [[5.061, 5.084, 0.0], [-10.123, 5.084, 0.0], [0.0, 0.0, 28.378]], "elements": ["O", "O", "O", "O", "O", "O", "Zr", "Zr", "Zr", "Zr", "Zr", "Zr", "O", "O", "O", "O", "O", "O", "O", "O", "O", "O", "O", "O", "Zr", "Zr", "Zr", "Zr", "Zr", "Zr", "O", "O", "O", "O", "O", "O", "O", "O", "O", "O", "O", "O", "Zr", "Zr", "Zr", "Zr", "Zr", "Zr", "O", "O", "O", "O", "O", "O", "O", "O", "O", "O", "O", "O", "Zr", "Zr", "Zr", "Zr", "Zr", "Zr", "O", "O", "O", "O", "O", "O", "Co", "Co", "Co", "Co", "Co", "Co", "Co", "Co", "Co", "Co", "Co", "Co", "Co", "Co", "Co", "Co", "Co", "Co", "Co", "Co", "Co", "Co", "Co", "Co", "Co", "Co", "Co", "Co", "Co", "Co", "Co", "Co", "Co", "Co", "Co", "Co", "Co", "Co", "Co", "Co", "Co", "Co", "Co", "Co", "Co", "Co", "Co", "Co", "Co", "Co", "Co", "Co", "Co", "Co", "Co", "Co", "Co", "Co", "Co", "Co"], "positions_angstrom": [[0.03, 6.371, 5.5], [-5.031, 6.371, 5.5], [0.03, 1.287, 5.5], [-7.622, 4.002, 5.714], [2.5, 4.002, 5.714], [-2.561, 4.002, 5.714], [-3.847, 7.648, 6.45], [1.214, 2.564, 6.45], [-3.847, 2.564, 6.45], [-6.284, 5.182, 6.616], [3.838, 5.182, 6.616], [-1.223, 5.182, 6.616], [-2.308, 6.746, 7.29], [-7.37, 6.746, 7.29], [-2.308, 1.661, 7.29], [-4.948, 8.94, 7.591], [0.113, 3.856, 7.591], [-4.948, 3.856, 7.591], [-4.946, 6.406, 8.09], [0.116, 1.322, 8.09], [0.116, 6.406, 8.09], [-7.329, 4.3, 8.458], [2.794, 4.3, 8.458], [-2.267, 4.3, 8.458], [-1.218, 7.666, 9.055], [-6.279, 7.666, 9.055], [-1.218, 2.582, 9.055], [-8.959, 5.119, 9.337], [1.164, 5.119, 9.337], [-3.898, 5.119, 9.337], [-2.884, 6.916, 9.902], [-7.946, 6.916, 9.902], [-2.884, 1.831, 9.902], [-5.254, 3.814, 10.425], [-5.254, 8.898, 10.425], [-0.193, 3.814, 10.425], [-0.193, 6.356, 10.615], [-5.254, 6.356, 10.615], [-0.193, 1.271, 10.615], [-7.938, 4.347, 11.11], [2.177, 4.37, 11.154], [-2.878, 4.337, 11.163], [-3.886, 7.63, 11.65], [1.173, 2.547, 11.669], [-3.897, 2.54, 11.686], [-6.239, 5.076, 11.958], [3.865, 5.112, 11.972], [-1.189, 5.09, 11.968], [-2.251, 6.809, 12.587], [-7.323, 6.858, 12.567], [-2.26, 1.776, 12.656], [-4.914, 8.908, 12.991], [0.119, 3.807, 13.022], [-4.885, 3.798, 13.048], [-4.968, 6.349, 13.272], [0.131, 1.271, 13.383], [0.118, 6.35, 13.386], [-7.288, 4.24, 13.647], [2.829, 4.281, 13.764], [-2.17, 4.332, 13.848], [-1.262, 7.665, 14.363], [-6.232, 7.689, 14.302], [-1.206, 2.595, 14.399], [-8.876, 5.043, 14.521], [1.175, 5.036, 14.577], [-3.822, 5.194, 14.573], [-3.174, 7.123, 14.986], [-7.566, 6.465, 15.133], [-2.788, 1.602, 15.377], [-5.356, 4.134, 15.613], [-5.288, 9.119, 15.658], [0.565, 3.228, 15.551], [-5.705, 7.841, 17.018], [-4.013, 9.559, 17.059], [-6.36, 10.221, 16.977], [-8.73, 10.986, 16.993], [-11.079, 11.57, 16.965], [-13.389, 12.213, 16.867], [-2.378, 11.308, 16.969], [-4.738, 11.969, 16.951], [-7.1, 12.626, 16.958], [-9.462, 13.351, 16.997], [-11.782, 13.983, 16.99], [-8.105, 8.589, 17.026], [-5.424, 14.368, 16.907], [-7.705, 14.989, 17.063], [-10.114, 15.672, 16.999], [-4.318, 8.164, 18.957], [-2.664, 9.905, 18.894], [-5.031, 10.611, 18.916], [-7.344, 11.227, 18.929], [-9.752, 11.947, 18.916], [-12.117, 12.61, 18.89], [-0.986, 11.599, 18.898], [-3.339, 12.266, 18.953], [-5.72, 12.966, 18.914], [-8.063, 13.617, 18.925], [-10.412, 14.291, 18.991], [-6.732, 8.885, 18.911], [-9.083, 9.594, 18.923], [-11.407, 10.23, 18.936], [-8.741, 16.014, 18.908], [-5.709, 7.875, 20.874], [-4.022, 9.57, 20.874], [-6.384, 10.248, 20.874], [-8.746, 10.926, 20.874], [-11.108, 11.604, 20.874], [-13.47, 12.282, 20.874], [-2.335, 11.265, 20.874], [-4.697, 11.943, 20.874], [-7.059, 12.621, 20.874], [-9.421, 13.298, 20.874], [-11.783, 13.976, 20.874], [-8.071, 8.553, 20.874], [-5.372, 14.315, 20.874], [-7.734, 14.993, 20.874], [-10.096, 15.671, 20.874], [-4.36, 8.214, 22.878], [-2.672, 9.909, 22.878], [-5.034, 10.587, 22.878], [-7.396, 11.265, 22.878], [-9.758, 11.943, 22.878], [-12.12, 12.621, 22.878], [-0.985, 11.604, 22.878], [-3.347, 12.282, 22.878], [-5.709, 12.96, 22.878], [-8.071, 13.638, 22.878], [-10.433, 14.315, 22.878], [-6.722, 8.892, 22.878], [-9.084, 9.57, 22.878], [-11.446, 10.248, 22.878], [-8.746, 16.01, 22.878]]}, "structure_relaxed_by_DFT": {"cell_angstrom": [[5.061, 5.084, 0.0], [-10.123, 5.084, 0.0], [0.0, 0.0, 28.378]], "elements": ["O", "O", "O", "O", "O", "O", "Zr", "Zr", "Zr", "Zr", "Zr", "Zr", "O", "O", "O", "O", "O", "O", "O", "O", "O", "O", "O", "O", "Zr", "Zr", "Zr", "Zr", "Zr", "Zr", "O", "O", "O", "O", "O", "O", "O", "O", "O", "O", "O", "O", "Zr", "Zr", "Zr", "Zr", "Zr", "Zr", "O", "O", "O", "O", "O", "O", "O", "O", "O", "O", "O", "O", "Zr", "Zr", "Zr", "Zr", "Zr", "Zr", "O", "O", "O", "O", "O", "O", "Co", "Co", "Co", "Co", "Co", "Co", "Co", "Co", "Co", "Co", "Co", "Co", "Co", "Co", "Co", "Co", "Co", "Co", "Co", "Co", "Co", "Co", "Co", "Co", "Co", "Co", "Co", "Co", "Co", "Co", "Co", "Co", "Co", "Co", "Co", "Co", "Co", "Co", "Co", "Co", "Co", "Co", "Co", "Co", "Co", "Co", "Co", "Co", "Co", "Co", "Co", "Co", "Co", "Co", "Co", "Co", "Co", "Co", "Co", "Co"], "positions_angstrom": [[0.03, 6.371, 5.5], [-5.031, 6.371, 5.5], [0.03, 1.287, 5.5], [-7.622, 4.002, 5.714], [2.5, 4.002, 5.714], [-2.561, 4.002, 5.714], [-3.847, 7.648, 6.45], [1.214, 2.564, 6.45], [-3.847, 2.564, 6.45], [-6.284, 5.182, 6.616], [3.838, 5.182, 6.616], [-1.223, 5.182, 6.616], [-2.308, 6.746, 7.29], [-7.37, 6.746, 7.29], [-2.308, 1.661, 7.29], [-4.948, 8.94, 7.591], [0.113, 3.856, 7.591], [-4.948, 3.856, 7.591], [-4.946, 6.406, 8.09], [0.116, 1.322, 8.09], [0.116, 6.406, 8.09], [-7.329, 4.3, 8.458], [2.794, 4.3, 8.458], [-2.267, 4.3, 8.458], [-1.218, 7.666, 9.055], [-6.279, 7.666, 9.055], [-1.218, 2.582, 9.055], [-8.959, 5.119, 9.337], [1.164, 5.119, 9.337], [-3.898, 5.119, 9.337], [-2.884, 6.916, 9.902], [-7.946, 6.916, 9.902], [-2.884, 1.831, 9.902], [-5.254, 3.814, 10.425], [-5.254, 8.898, 10.425], [-0.193, 3.814, 10.425], [-0.193, 6.356, 10.615], [-5.254, 6.356, 10.615], [-0.193, 1.271, 10.615], [-7.935, 4.342, 11.088], [2.178, 4.372, 11.113], [-2.879, 4.339, 11.143], [-3.884, 7.637, 11.677], [1.167, 2.562, 11.689], [-3.904, 2.545, 11.707], [-6.25, 5.079, 11.977], [3.852, 5.113, 11.983], [-1.209, 5.105, 11.985], [-2.235, 6.829, 12.56], [-7.322, 6.837, 12.53], [-2.276, 1.771, 12.645], [-4.919, 8.919, 12.966], [0.113, 3.839, 12.985], [-4.886, 3.811, 13.033], [-4.973, 6.351, 13.298], [0.127, 1.288, 13.364], [0.124, 6.37, 13.427], [-7.306, 4.242, 13.649], [2.79, 4.218, 13.693], [-2.192, 4.314, 13.842], [-1.24, 7.696, 14.401], [-6.256, 7.685, 14.305], [-1.184, 2.614, 14.403], [-8.882, 5.067, 14.514], [1.201, 5.042, 14.584], [-3.823, 5.191, 14.593], [-3.112, 7.08, 14.985], [-7.644, 6.532, 15.124], [-2.473, 1.318, 15.378], [-5.375, 4.172, 15.574], [-5.252, 9.071, 15.57], [0.508, 3.286, 15.463], [-5.712, 7.926, 17.159], [-4.057, 9.604, 17.186], [-6.388, 10.3, 16.841], [-8.764, 11.033, 17.134], [-11.068, 11.602, 17.108], [-13.403, 12.257, 16.938], [-2.366, 11.331, 17.042], [-4.733, 12.054, 17.103], [-7.134, 12.682, 17.112], [-9.454, 13.37, 17.043], [-11.822, 14.029, 17.124], [-8.138, 8.623, 17.173], [-5.414, 14.39, 17.027], [-7.692, 15.0, 17.194], [-10.12, 15.752, 17.129], [-4.317, 8.196, 19.076], [-2.658, 9.94, 19.078], [-5.044, 10.624, 19.047], [-7.359, 11.267, 19.075], [-9.746, 11.98, 19.077], [-12.116, 12.635, 19.04], [-0.99, 11.625, 19.083], [-3.322, 12.281, 19.061], [-5.703, 12.994, 19.043], [-8.068, 13.646, 19.093], [-10.414, 14.328, 19.061], [-6.712, 8.934, 19.047], [-9.083, 9.606, 19.068], [-11.427, 10.275, 19.128], [-8.736, 16.045, 19.06], [-5.74, 7.931, 21.136], [-4.053, 9.625, 21.136], [-6.415, 10.303, 21.136], [-8.777, 10.981, 21.136], [-11.139, 11.659, 21.136], [-13.501, 12.337, 21.136], [-2.366, 11.32, 21.136], [-4.728, 11.998, 21.136], [-7.09, 12.676, 21.136], [-9.452, 13.354, 21.136], [-11.814, 14.032, 21.136], [-8.102, 8.609, 21.136], [-5.403, 14.371, 21.136], [-7.764, 15.049, 21.136], [-10.126, 15.727, 21.136], [-4.39, 8.27, 23.14], [-2.703, 9.964, 23.14], [-5.065, 10.642, 23.14], [-7.427, 11.32, 23.14], [-9.789, 11.998, 23.14], [-12.151, 12.676, 23.14], [-1.016, 11.659, 23.14], [-3.378, 12.337, 23.14], [-5.74, 13.015, 23.14], [-8.102, 13.693, 23.14], [-10.464, 14.371, 23.14], [-6.752, 8.948, 23.14], [-9.114, 9.625, 23.14], [-11.476, 10.303, 23.14], [-8.777, 16.066, 23.14]]}, "run_times": ["search of a film's placings with PET-MAD (132 atoms): 192 s on 16 vCPUs (AMD EPYC).", "r²SCAN+rVV10 relaxation of a slab (132 atoms): 805 s on 60 vCPUs (AMD EPYC).", "r²SCAN+rVV10 relaxation of a slab, 4 runs (60 to 72 atoms): 70 to 913 s each on 16 vCPUs (AMD EPYC).", "r²SCAN+rVV10 levels of a slab (132 atoms): 151 s on 60 vCPUs (AMD EPYC)."]}